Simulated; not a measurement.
{"material": "amorphous As₇Sb₇Te₈₆", "nominal_atomic_percent": {"As": 7.0, "Sb": 7.0, "Te": 86.0}, "how_its_cells_were_made": "A learned potential (a NEP) cooled 6 melts of about 100 atoms (starting temperature 1200 K) at 0.7 to 2.1 K/ps, under 0.3 GPa, and another, PET-MAD, annealed them. VASP, in r²SCAN+rVV10 without spin, then relaxed each glass's atoms and volume at 0 K. The melts were cooled under a load, which was chosen to bring six trial glasses near their measured densities. So fast a quench leaves more disorder than a real glass has, and the composition may really crystallise or unmix.", "cells": 6, "density": {"method": "The volume that VASP's r²SCAN+rVV10 gave after the learned potential's quench.", "known_error": "It was about 4% under the measured density in 32 chalcogenide glasses and films.", "g_per_cm3": 5.77}, "thermal_conductivity": {"method": "Calculated by the harmonic theory of Allen and Feldman, in r²SCAN+rVV10 without spin, by our plane-wave PAW DFT code. That relaxed each cell's atoms again at its volume, to 0.003 eV/Å, and found its force constants by perturbation theory, at 300 eV and Γ. They were interpolated to 4×4×4 wavevectors, with the long-ranged forces of the Born charges. Those forces are left out in cells 1, 2, 3, 4 and 6, where the filled and empty levels at that k-point, which may be a defect's, lie within 0.5 eV, and the levels there are smeared by 0.05 eV. A mode's diffusivity sums its couplings to the others by the heat flux, and we gave that sum's delta function a Gaussian's standard deviation of 0.25 to 0.26 meV, which is four spacings of the lower half of the modes. The modes have Bose–Einstein statistics, and the structure is frozen at every temperature. Anharmonicity, the long free paths of sound waves, any electrons' heat and a film's interfaces are left out.", "known_error": "It usually reads low, and it failed its check on changes. For about 35 chalcogenide glasses and films at room temperature, it gave a median of about 0.75 of the measured value, and 0.6 to 1.15 for eight in ten. Most bulk selenides read about 0.7, as did Ge₂Sb₂Te₅, the best-measured film, while one laboratory's films and two Te-rich glasses mostly read high. It followed the changes among bulk Ge–Ga–Se glasses, but among like tellurides it did worse than assuming none. Other temperatures are unchecked, and many such glasses soften or crystallise below 600 K.", "numerical_tests": "In tests on about ten chalcogenide cells, another k-point moved the value at 300 K by up to 4%, and the recommended 500 eV by about 1% at most. Leaving out the Born charges' forces lowered it by 2 to 6%. VASP's force constants, with our own sum, gave 7% more in one cell. Twice the atoms moved GeSe₂'s by −1 ± 3%.", "cautions": ["Some of these results are doubtful; see the notes after them."], "at_300_k_w_per_m_k": 0.146, "its_standard_error_over_the_cells": 0.002, "by_cell_at_300_k_w_per_m_k": {"1": 0.145, "2": 0.143, "3": 0.152, "4": 0.148, "5": 0.147, "6": 0.142}, "thermal_diffusivity_at_300_k_mm2_per_s": 0.128, "by_temperature_w_per_m_k": {"100 K": 0.138, "150 K": 0.143, "200 K": 0.145, "250 K": 0.146, "300 K": 0.146, "400 K": 0.147, "500 K": 0.147, "600 K": 0.147}, "notes_on_the_results": {"cautions": ["In cells 2, 3 and 4, some interpolated modes away from Γ are imaginary, and are left out."]}}, "minimum_thermal_conductivity": {"method": "Cahill and Pohl's formula, for comparison, with the speeds of sound from Voigt's averages of VASP's r²SCAN+rVV10 elastic constants. For those a learned potential proposed how the ions follow a strain.", "known_error": "It reads high. For about 35 chalcogenides, the value at 300 K was a median 1.3 times the measured one, and 1.1 to 2.1 for eight in ten. Such cells' Young's moduli average about 14% under the measured ones, so the speeds are probably a little low.", "longitudinal_and_transverse_speeds_km_per_s": [2.19, 1.18], "at_300_k_w_per_m_k": 0.23, "at_high_temperature_w_per_m_k": 0.23}, "thermodynamics": {"method": "Our harmonic sums over the same r²SCAN+rVV10 modes of our DFT code, at constant volume.", "known_error": "They weren't checked against measurements. They leave out anharmonicity, expansion, the glass transition and the configurational entropy.", "heat_capacity_j_per_g_k": {"100 K": 0.172, "150 K": 0.187, "200 K": 0.193, "250 K": 0.196, "300 K": 0.198, "400 K": 0.2, "500 K": 0.2, "600 K": 0.201}, "vibrational_entropy_at_300_k_j_per_k_and_mole_of_atoms": 51.3, "zero_point_energy_mev_per_atom": 16.5}, "vibrations": {"method": "Our sums over the same harmonic r²SCAN+rVV10 modes and Allen–Feldman diffusivities of our DFT code, with the cells pooled. A participation ratio is 1 where all atoms share a mode's energy equally.", "known_error": "They weren't checked against measurements. In four cells of various glasses, VASP's wavenumbers agreed within about 5 cm⁻¹ (root mean square). So small a cell describes the lowest band poorly, and overstates a localised mode's participation ratio.", "columns": ["per cent of the modes", "their mean diffusivity in mm²/s", "per cent of the conductivity at 300 K", "their mean participation ratio at Γ", "per cent of the infrared intensity at Γ, by the Born charges of cell 5"], "by_wavenumber_per_cm": {"0 to 20": [4.1, 0.471, 15.6, 0.44, 1.6], "20 to 40": [14.2, 0.253, 28.5, 0.5, 5.3], "40 to 60": [17.2, 0.177, 24.1, 0.49, 11.3], "60 to 80": [16.4, 0.125, 16.2, 0.43, 17.0], "80 to 100": [11.4, 0.073, 6.5, 0.29, 18.1], "100 to 120": [7.5, 0.046, 2.7, 0.18, 18.5], "120 to 140": [7.5, 0.045, 2.6, 0.2, 11.3], "140 to 160": [10.3, 0.036, 2.8, 0.19, 8.5], "160 to 180": [7.0, 0.017, 0.9, 0.11, 4.3], "180 to 200": [2.9, 0.003, 0.1, 0.04, 2.7], "200 to 220": [1.2, 0.002, 0.0, 0.03, 1.4], "220 to 240": [0.2, 0.0, 0.0, 0.02, 0.0]}}, "notes_on_the_results": {"remarks": ["2 of the 6 melts showed Bragg peaks at first, and ended amorphous only when cooled again, faster."]}, "run_times": ["r²SCAN+rVV10 relaxation, perturbation theory and Allen–Feldman sums in our DFT code, 5 runs (100 atoms): 3,326 to 3,838 s each on 16 vCPUs (AMD EPYC).", "r²SCAN+rVV10 relaxation, perturbation theory with a field and Allen–Feldman sums in our DFT code (100 atoms): 3,703 s on 16 vCPUs (AMD EPYC)."]}